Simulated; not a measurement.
{"formula": "TaRhB", "space_group": "Cmcm", "property": "electric field gradients and quadrupole couplings", "method": {"name": "r²SCAN", "program": "dft", "known_error": "In our tests on 74 crystals, none a known magnet or with a U, 83 quadrupole couplings lay typically 10% from the measured ones, but small ones can be far off, and in four salts with nearly degenerate d orbitals Fe's Mössbauer splittings were mostly 1.6 to 3 times too large."}, "notes": ["The gradients are for atoms at rest. Vzz is the tensor's principal value of largest size. A coupling is the size of eQVzz/h, for the isotope's tabulated quadrupole moment Q (Stone, IAEA, INDC(NDS)-0833, 2021).", "Spin–orbit coupling is left out, which can move the gradients at and beside Ta. In our tests it moved some heavy elements' by next to nothing, and Bi's in Bi₂Se₃ by over half."], "caution": "Some of these results are doubtful; see the notes after them.", "structure": {"cell": {"a": 3.364, "b": 14.196, "c": 3.064}, "sites": [["Ta", "4c", 0, 0.0927, 0.25], ["Rh", "4c", 0, 0.3066, 0.25], ["B", "4c", 0, 0.4675, 0.25]], "relaxed_in": "r²SCAN", "starting_structure": "a calculated one from the Alexandria database"}, "values": {"sites": {"Ta": {"Vzz_1e21_V_per_m2": 4.06, "asymmetry": 0.6, "isotope": "181Ta", "quadrupole_coupling_size_MHz": 311, "highest_NQR_line_MHz": 64.1}, "Rh": {"Vzz_1e21_V_per_m2": -8.74, "asymmetry": 0.3}, "B": {"Vzz_1e21_V_per_m2": 0.21, "asymmetry": 0.75, "Vzz_axis": "along a", "isotope": "11B", "quadrupole_coupling_size_MHz": 0.207, "highest_NQR_line_MHz": 0.113}}}, "ground_state": {"method": "r²SCAN", "program": "dft", "energy_above_hull_meV_per_atom": 67, "magnetic_order": "ferromagnetic", "kind_of_order_is_decided_in_this_method": false}, "notes_on_the_results": {"notes": ["The run for the nuclei lost most of the crystal's weak moments, so its values aren't those of the magnetic state.", "By Löwdin's projections, B's p orbital along the axis of Vzz holds 0.92 electrons, and the two across it 0.90 each on average. These counts move charge from anions to cations, so they compare only between sites with like neighbours, and to about 0.03 electron. In our tests an imbalance of under 0.2 electron followed the gradient poorly.", "At Ta and Rh, a coarser mesh of k-points may change the gradient by up to a quarter, or by 0.04 × 10²¹ V/m² where it is small.", "The remaining notes are on the crystal's structure and ground state.", "The magnetic order is undecided, since the lowest states are too close to rank with confidence. DFT often gives a metal weak moments that the real one lacks, so this one's may not be real."]}, "run_times": {"this_property": ["r²SCAN single point with electric field gradients, 2 runs (6 atoms, spin-polarised): 52 s (2,700 k-points) and 2.6 min (5,376 k-points) on 16 vCPUs (AMD EPYC).", "r²SCAN single point (6 atoms, 1,296 k-points, spin-polarised): 3.3 min on 4 vCPUs (Intel Xeon).", "Together these used 69 vCPU-minutes."]}}